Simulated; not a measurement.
{"formula": "LiV2(PO4)3", "space_group": "P2_1/c", "property": "Bader charges", "method": {"name": "r²SCAN+U (U = 1 eV on V), with Bader's analysis of the density", "program": "our DFT code", "known_error": "In our tests on over 100 crystals, our DFT code's and VASP's mean charges of an element differed by 0.01 e in the median, and by about 0.3 e at most, in perchlorates, where our DFT code's match a calculation with all the electrons."}, "notes": ["Sites are numbered by element in the order of the structure's list, and are given only where an element's atoms differ by 0.05 e or more.", "A Bader charge is not an oxidation state: in a salt it's usually smaller, and in an alloy it also counts how the atoms share the space.", "Our own script averages the atoms' charges, and gives any maximum of the density on a bond between two like atoms of a non-metal or metalloid to those atoms.", "The remaining notes are on the crystal's structure and ground state.", "A real form can lie above another if it is made at high pressure or temperature. DFT can also misrank two forms, as r²SCAN puts rutile above anatase, and hcp Co above bcc.", "r²SCAN+U can choose the wrong magnetic order, or give one to a crystal that really has none.", "A U can give moments to a compound with one d electron that really has none, as it does the metal SrVO₃, and VO₂, whose ions really pair."], "caution": "The crystal's structure or ground state is in some doubt; see the notes after the results.", "structure": {"cell": {"a": 8.327, "b": 8.551, "c": 14.331, "beta": 125.25}, "sites": [["Li", "4e", 0.0112, 0.2189, 0.3234], ["V", "4e", 0.1422, 0.5395, 0.3847], ["V", "4e", 0.3723, 0.5326, 0.12], ["P", "4e", 0.0358, 0.1131, 0.642], ["P", "4e", 0.25, 0.6181, 0.6466], ["P", "4e", 0.4601, 0.2473, 0.4915], ["O", "4e", 0.0079, 0.2294, 0.1834], ["O", "4e", 0.0811, 0.5104, 0.2324], ["O", "4e", 0.0935, 0.5754, 0.6681], ["O", "4e", 0.162, 0.5642, 0.9674], ["O", "4e", 0.1756, 0.5771, 0.5253], ["O", "4e", 0.1966, 0.1218, 0.6232], ["O", "4e", 0.2601, 0.1722, 0.933], ["O", "4e", 0.279, 0.7053, 0.1678], ["O", "4e", 0.3753, 0.6285, 0.4349], ["O", "4e", 0.4352, 0.5204, 0.7303], ["O", "4e", 0.4814, 0.189, 0.3985], ["O", "4e", 0.4839, 0.1219, 0.5728]], "relaxed_in": "r²SCAN+U (U = 1 eV on V)", "starting_structure": "a measured one from the Crystallography Open Database"}, "values": {"mean_charges_e": {"Li": 0.91, "V": 2.35, "P": 3.91, "O": -1.44}, "charges_of_unlike_sites_e": {"O1": -1.47, "O2": -1.49, "O3": -1.46, "O4": -1.43, "O5": -1.45, "O6": -1.46, "O7": -1.51, "O8": -1.46, "O9": -1.34, "O10": -1.37, "O11": -1.43, "O12": -1.46}, "mean_basin_volumes_Å3": {"Li": 3.2, "V": 6.8, "P": 2.8, "O": 15.2}}, "ground_state": {"method": "r²SCAN+U", "program": "our DFT code", "energy_above_hull_meV_per_atom": 7, "magnetic_order": "ferromagnetic"}, "notes_on_the_results": {"notes": ["The remaining notes are on the crystal's structure and ground state.", "Another structure of this formula, one from the Materials Project in space group R-3c, lies 6 meV per atom below the crystal."]}, "run_times": {"this_property": ["Our DFT code, r²SCAN+U single point with Bader charges (72 atoms, 64 k-points, spin-polarised): 4.8 min on 16 vCPUs (AMD EPYC)."]}}